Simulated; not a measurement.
{"formula": "LaRhSn", "space_group": "P-62m", "property": "surface energy and work function", "of": {"face": "(1 1 -2 0)", "terminations": ["Sn, with 2 La at 0.27 Å beneath it as cut", "2 Sn, with 3 Rh at 0.92 Å beneath it as cut"]}, "method": {"name": "r²SCAN on a slab", "program": "dft", "known_error": "In our r²SCAN tests, work functions were 0.2 eV too low on average and up to 0.7 (37 faces of 16 crystals), and five elements' mean surface energies within 21% of measurement; compounds' are untested."}, "notes": ["The surface stress is rough: in our test on one face of a metal, it went from 0.8 to 1.9 N/m with the mesh and the thickness.", "The cut breaks 18.1 La–Sn (3.31 to 3.45 Å), 9.1 La–Rh (3.10 to 3.13 Å), 7.2 La–La (3.91 Å) and 7.2 Rh–Sn (2.90 Å) bonds per nm², for the two new faces together.", "The slab's two sides differ, so its energy and stress are their means, and any pair of numbers is in the order of the terminations.", "The slab is bare and stoichiometric. A learned potential (PET-OMat) chose its cut and starting positions, from which r²SCAN relaxed it, with its middle held. A reconstruction may have been missed, and no other thickness was tried.", "The values leave out spin–orbit coupling."], "values": {"mean_surface_energy_J_per_m2": 1.12, "work_function_eV": [2.76, 3.98], "mean_tensile_surface_stress_averaged_over_directions_N_per_m": 1.3, "outer_atoms_move_out_from_slab_middle_A": [{"Sn": -0.05}, {"Sn": -0.07}]}, "structure": {"cell": {"a": 7.514, "c": 4.239}, "sites": [["La", "3f", 0.417, 0, 0], ["Rh", "1a", 0, 0, 0], ["Rh", "2d", "1/3", "2/3", 0.5], ["Sn", "3g", 0.7557, 0, 0.5]], "relaxed_in": "r²SCAN", "starting_structure": "a calculated one from the Materials Project", "slab": {"atoms": 27, "thickness_A": 11.3, "surface_cell": {"a": 4.24, "b": 13.02, "gamma": 90.0}}}, "ground_state": {"method": "r²SCAN", "program": "dft", "energy_above_hull_meV_per_atom": 0, "magnetic_order": "none"}, "notes_on_the_results": {"notes": ["Another cut of this face gives 1.18 J/m², as the mean of its two sides."]}, "run_times": {"this_property": ["The learned potential PET-OMat, first guess at the structure, which DFT may not use (9 atoms): 7 s on 4 vCPUs (Intel Xeon).", "The learned potential PET-OMat, screening and relaxations of candidate slabs, 4 runs (at most 112 atoms): from 23 s (1 face) to 3.3 min (11 faces) on 16 vCPUs, summing to 5.0 min.", "r²SCAN relaxation in a fixed cell, 4 runs (cell with vacuum): from 40 s (27 atoms, 25 k-points, 6 steps) to 55 s (18 atoms, 45 k-points, 7 steps) on 16 vCPUs (AMD EPYC), summing to 3.0 min.", "r²SCAN single point, 4 runs (cell with vacuum): from 32 s (27 atoms, 64 k-points) to 60 s (18 atoms, 104 k-points) on 16 vCPUs (AMD EPYC), summing to 3.3 min.", "r²SCAN single point, 3 runs (9 atoms): from 51 s (1,024 k-points) to 1.9 min (1,040 k-points) on 4 vCPUs (AMD EPYC), summing to 4.7 min.", "Together these used 3.3 vCPU-hours.", "These runs were for 4 cuts of its faces together."]}}